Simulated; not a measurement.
{"series": "Binding of C₂H₃O₂⁻, to give M(II) with 3 × acetate, at a net charge of −1", "what_changes": "the element M", "about": "These values are gathered from the members' own records, and the series may have further members that aren't given here. A pair of members is compared in the methods that have both. The methods disagree on it if two put it in opposite orders, each by more than any stated margin, and it's otherwise too close to tell if one is within that margin. Signs are counted likewise. A percentage is null where the mean size is within the margin. Agreement between methods doesn't show that they're right.", "quantities": [{"quantity": "log₁₀ K of binding, with 12 outer waters", "methods_and_checks": ["Single points in def2-TZVPD and SMD water, with any CCSD(T) in a local approximation (DLPNO) and near its basis limit, on B3LYP-D4's structures and vibrations of the lowest forms that a learned potential proposed, at 25 °C. Any CCSD(T) has ωB97M-V's outer waters. All methods share their arrangements, which scatter by about 6 kJ/mol a solute, so small differences between members may be chance. Against 553 binding constants that were measured, or follow from measured constants, ωB97M-V's values with 12 outer waters were 2.5 powers of ten off on average (50% of their mean size), with a mean error of +1.8. The other methods' average misses were: PBE0-D3(BJ) 3.3, r²SCAN-D4 2.9, CCSD(T) 2.5 (on 131). Between like-charged cases that differ only in the ion or the ligand, the 2741 changes were off by 67% of their measured mean size, and 92% of the 1754 of a power of ten or more had the right sign. Within one oxidation state, the 2708 changes were off by 67% of their measured mean size, and 92% of the 1736 of a power of ten or more had the right sign. The check of ωB97M-V, whose marks were 2 powers of ten, 50% and 85%, was missed."], "members": [{"member": "Co", "note": "[Co(C₂H₃O₂)₂(H₂O)₄] + C₂H₃O₂⁻ ⇌ [Co(C₂H₃O₂)₃(H₂O)₃]⁻ + H₂O.", "ωB97M-V": 1.6, "PBE0-D3(BJ)": 1.7, "r²SCAN-D4": 1.4}, {"member": "Ni", "note": "[Ni(C₂H₃O₂)₂(H₂O)₃] + C₂H₃O₂⁻ ⇌ [Ni(C₂H₃O₂)₃(H₂O)₃]⁻.", "ωB97M-V": 2.4, "PBE0-D3(BJ)": 2.6, "r²SCAN-D4": 2.9}, {"member": "Cu", "note": "[Cu(C₂H₃O₂)₂(H₂O)₃] + C₂H₃O₂⁻ ⇌ [Cu(C₂H₃O₂)₃(H₂O)₂]⁻ + H₂O.", "ωB97M-V": 2.6, "PBE0-D3(BJ)": 2.3, "r²SCAN-D4": 2.0}, {"member": "Zn", "note": "[Zn(C₂H₃O₂)₂(H₂O)₄] + C₂H₃O₂⁻ ⇌ [Zn(C₂H₃O₂)₃(H₂O)₃]⁻ + H₂O.", "ωB97M-V": 0.2, "PBE0-D3(BJ)": 0.2, "r²SCAN-D4": -0.5}], "agreement": {"margin": 0.5, "all methods": {"on_each_member's_sign": {"agree": 3, "disagree": 0, "too_close_to_tell": 1}, "on_each_pair's_order": {"agree": 5, "disagree": 0, "too_close_to_tell": 1}}, "PBE0-D3(BJ) against ωB97M-V": {"on_each_member's_sign": {"agree": 3, "disagree": 0, "too_close_to_tell": 1}, "on_each_pair's_order": {"agree": 5, "disagree": 0, "too_close_to_tell": 1}, "mean_difference": 0.0, "mean_absolute_difference_as_percent_of_the_mean_size": 8.8, "mean_absolute_difference_in_changes_between_members_as_percent_of_their_mean_size": 20.0}, "r²SCAN-D4 against ωB97M-V": {"on_each_member's_sign": {"agree": 3, "disagree": 0, "too_close_to_tell": 1}, "on_each_pair's_order": {"agree": 5, "disagree": 0, "too_close_to_tell": 1}, "mean_difference": -0.25, "mean_absolute_difference_as_percent_of_the_mean_size": 29.4, "mean_absolute_difference_in_changes_between_members_as_percent_of_their_mean_size": 50.0}}}, {"quantity": "log₁₀ K of binding, with no outer waters", "methods_and_checks": ["Single points in def2-TZVPD and SMD water, with any CCSD(T) in a local approximation (DLPNO) and near its basis limit, on B3LYP-D4's structures and vibrations of the lowest forms that a learned potential proposed, at 25 °C. Each species' form was chosen by ωB97M-V, allowing for outer waters, and so needn't be its lowest without them, or in another method. Against 553 binding constants that were measured, or follow from measured constants, ωB97M-V's values with no outer waters were 9.3 powers of ten off on average (185% of their mean size), with a mean error of +9.3. The other methods' average misses were: PBE0-D3(BJ) 10.0, r²SCAN-D4 10.1, LC-ωPBE-D3(BJ) 10.4, CCSD(T) 9.1 (on 188). Between like-charged cases that differ only in the ion or the ligand, the 2741 changes were off by 121% of their measured mean size, and 93% of the 1754 of a power of ten or more had the right sign. Within one oxidation state, the 2708 changes were off by 120% of their measured mean size, and 93% of the 1736 of a power of ten or more had the right sign. The check of ωB97M-V, whose marks were 2 powers of ten, 50% and 85%, was missed."], "members": [{"member": "Co", "note": "[Co(C₂H₃O₂)₂(H₂O)₄] + C₂H₃O₂⁻ ⇌ [Co(C₂H₃O₂)₃(H₂O)₃]⁻ + H₂O.", "ωB97M-V": 4.1, "PBE0-D3(BJ)": 4.5, "r²SCAN-D4": 5.1, "LC-ωPBE-D3(BJ)": 4.2}, {"member": "Ni", "note": "[Ni(C₂H₃O₂)₂(H₂O)₃] + C₂H₃O₂⁻ ⇌ [Ni(C₂H₃O₂)₃(H₂O)₃]⁻.", "ωB97M-V": 3.5, "PBE0-D3(BJ)": 4.1, "r²SCAN-D4": 5.1, "LC-ωPBE-D3(BJ)": 3.0}, {"member": "Cu", "note": "[Cu(C₂H₃O₂)₂(H₂O)₃] + C₂H₃O₂⁻ ⇌ [Cu(C₂H₃O₂)₃(H₂O)₂]⁻ + H₂O.", "ωB97M-V": 4.0, "PBE0-D3(BJ)": 3.9, "r²SCAN-D4": 4.8, "LC-ωPBE-D3(BJ)": 3.8}, {"member": "Zn", "note": "[Zn(C₂H₃O₂)₂(H₂O)₄] + C₂H₃O₂⁻ ⇌ [Zn(C₂H₃O₂)₃(H₂O)₃]⁻ + H₂O.", "ωB97M-V": 3.8, "PBE0-D3(BJ)": 3.3, "r²SCAN-D4": 4.2, "LC-ωPBE-D3(BJ)": 3.1}], "agreement": {"margin": 0.5, "all methods": {"on_each_member's_sign": {"agree": 4, "disagree": 0}, "on_each_pair's_order": {"agree": 0, "disagree": 0, "too_close_to_tell": 6}}, "PBE0-D3(BJ) against ωB97M-V": {"on_each_member's_sign": {"agree": 4, "disagree": 0}, "on_each_pair's_order": {"agree": 0, "disagree": 0, "too_close_to_tell": 6}, "mean_difference": 0.1, "mean_absolute_difference_as_percent_of_the_mean_size": 10.4, "mean_absolute_difference_in_changes_between_members_as_percent_of_their_mean_size": null}, "r²SCAN-D4 against ωB97M-V": {"on_each_member's_sign": {"agree": 4, "disagree": 0}, "on_each_pair's_order": {"agree": 0, "disagree": 0, "too_close_to_tell": 6}, "mean_difference": 0.95, "mean_absolute_difference_as_percent_of_the_mean_size": 24.7, "mean_absolute_difference_in_changes_between_members_as_percent_of_their_mean_size": null}, "LC-ωPBE-D3(BJ) against ωB97M-V": {"on_each_member's_sign": {"agree": 4, "disagree": 0}, "on_each_pair's_order": {"agree": 1, "disagree": 0, "too_close_to_tell": 5}, "mean_difference": -0.325, "mean_absolute_difference_as_percent_of_the_mean_size": 9.7, "mean_absolute_difference_in_changes_between_members_as_percent_of_their_mean_size": null}}}, {"quantity": "the product's shortest bond from the centre to that ligand, in Å", "methods_and_checks": ["B3LYP-D4 in C-PCM water, with no outer waters. Each species' form was chosen by ωB97M-V, allowing for outer waters, and so needn't be its lowest without them, or in another method."], "members": [{"member": "Co", "note": "In [Co(C₂H₃O₂)₃(H₂O)₃]⁻.", "B3LYP-D4": 2.099}, {"member": "Ni", "note": "In [Ni(C₂H₃O₂)₃(H₂O)₃]⁻.", "B3LYP-D4": 2.073}, {"member": "Cu", "note": "In [Cu(C₂H₃O₂)₃(H₂O)₂]⁻.", "B3LYP-D4": 1.987}, {"member": "Zn", "note": "In [Zn(C₂H₃O₂)₃(H₂O)₃]⁻.", "B3LYP-D4": 2.075}]}]}